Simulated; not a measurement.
{"material": "amorphous Zn₀.₆Ta₀.₄O₁.₆ on GaN", "family": "amorphous insulators on GaN and silicon carbide", "design": {"channel": "GaN", "host": "Zn", "guest": "Ta", "share": 0.4, "nitrogen": 0}, "what": "one periodic stack of amorphous Zn₀.₆Ta₀.₄O₁.₆ and GaN(0001), with two interfaces", "formula": "Ga120Ta18Zn27H18N120O81", "method": "Quenched from the melt with the learned potential PET-MAD, and partly relaxed in r²SCAN with the channel's inner planes held. The barriers use this stack's line-up, HSE06 edges for the channel, and dielectric-dependent PBE0 edges for the vibrating glass. The channel is two mirrored halves, whose backs are capped with hydrogen and face each other across a gap.", "check_against_measurements": {"summary": "Barriers for holes were compared with 18 photoemission values from three groups, mostly of simple oxides on GaN. A change of insulator within one group's values was 0.63 eV off, against 1.03 eV for predicting no change, but among the metal oxides alone it was hardly better than predicting no change. Barriers for electrons failed the same check (1.6 eV off, no better than no change), and oxynitrides, the interface's own dipole and the other properties are unchecked.", "properties": {"barrier for holes": {"bar": "missed, with an error in a change of 0.63 eV, where 0.5 was allowed and predicting no change gives 1.03", "least_change_taken_as_resolved": "0.65 eV"}}, "failed": {"barrier for electrons": "an error in a change of 1.63 eV, against a bar of 0.50 and 1.60 for predicting no change"}}, "known_limit": "Against 12 measured cases on GaN and SiC, ten of this method's conduction edges were within about 0.8 eV, as often high as low. MgO's was about 3 eV too low, and that of an oxide of Al and Ti 1.5 eV too high. So a change in the barrier for electrons between insulators was no better than predicting none.", "caveats": ["By our own rule, a cell is partly crystallised if its cations' strongest Bragg peak is over half a perfect crystal's. Glassy ones have 0.15 to 0.4 of it, and some lie between.", "The hybrid's gaps of these glasses can miss those of real films by about 2 eV either way. Silica's is 9.9 eV against a measured 8.9 (Afanas'ev and Stesmans, 2000), and MgO's barriers on GaN are 2.3 eV for holes and 0.1 for electrons, against a measured 1.2 and 2.8 (Supardan and colleagues, 2019)."], "against_photoemission": "This very pair wasn't compared. In the check's ZnO on GaN, the barrier for holes is 0.71 eV below one group's measured value. This design may miss by another amount.", "quench_ps": 14.4, "partly_crystallised": false, "strongest_bragg_peak_of_the_cations": 0.273, "barriers_ev": {"electrons": 1.019, "holes": 1.058}, "r2scan_gap_at_one_k_point_ev": 2.255, "largest_force_left_ev_angstrom": 0.099, "structure_from_learned_potential": {"lattice_angstrom": [[9.567, 5.524, 0.0], [-9.567, 5.524, 0.0], [0.0, 0.0, 46.497]], "sites_fractional": [["Ga", 0.0015, 0.4969, 0.6046], ["Ga", 0.1681, 0.8289, 0.6041], ["Ga", 0.9988, 0.9964, 0.6017], ["Ga", 0.1674, 0.3294, 0.6023], ["Ga", 0.3361, 0.6651, 0.6026], ["Ga", 0.3324, 0.1636, 0.603], ["Ga", 0.4961, 0.4943, 0.6044], ["Ga", 0.67, 0.8332, 0.6014], ["Ga", 0.4994, 0.9949, 0.602], ["Ga", 0.6642, 0.3306, 0.603], ["Ga", 0.8315, 0.6628, 0.6034], ["Ga", 0.8352, 0.1665, 0.6026], ["N", 0.1674, 0.6632, 0.5901], ["N", 0.332, 0.9967, 0.5897], ["N", 0.166, 0.1625, 0.5891], ["N", 0.334, 0.4981, 0.5893], ["N", 0.5012, 0.83, 0.5885], ["N", 0.4979, 0.331, 0.5895], ["N", 0.6639, 0.6608, 0.5897], ["N", 0.835, 0.0002, 0.5884], ["N", 0.6649, 0.1643, 0.5894], ["N", 0.8347, 0.4973, 0.5904], ["N", 0.0008, 0.8278, 0.5897], ["N", 0.0027, 0.3336, 0.5894], ["Ga", 0.1665, 0.6661, 0.5479], ["Ga", 0.3328, 0.9995, 0.5477], ["Ga", 0.1667, 0.1662, 0.5473], ["Ga", 0.3339, 0.5, 0.5476], ["Ga", 0.5, 0.8328, 0.547], ["Ga", 0.4998, 0.3334, 0.5477], ["Ga", 0.666, 0.6653, 0.5477], ["Ga", 0.8336, 0.0004, 0.547], ["Ga", 0.6664, 0.1665, 0.5476], ["Ga", 0.8339, 0.4998, 0.548], ["Ga", 0.0003, 0.8322, 0.5477], ["Ga", 0.0005, 0.3338, 0.5476], ["N", 0.0, 0.5, 0.5338], ["N", 0.1667, 0.8333, 0.5338], ["N", 0.0, 0.0, 0.5338], ["N", 0.1667, 0.3333, 0.5338], ["N", 0.3333, 0.6667, 0.5338], ["N", 0.3333, 0.1667, 0.5338], ["N", 0.5, 0.5, 0.5338], ["N", 0.6667, 0.8333, 0.5338], ["N", 0.5, 0.0, 0.5338], ["N", 0.6667, 0.3333, 0.5338], ["N", 0.8333, 0.6667, 0.5338], ["N", 0.8333, 0.1667, 0.5338], ["Ga", 0.0, 0.5, 0.4917], ["Ga", 0.1667, 0.8333, 0.4917], ["Ga", 0.0, 0.0, 0.4917], ["Ga", 0.1667, 0.3333, 0.4917], ["Ga", 0.3333, 0.6667, 0.4917], ["Ga", 0.3333, 0.1667, 0.4917], ["Ga", 0.5, 0.5, 0.4917], ["Ga", 0.6667, 0.8333, 0.4917], ["Ga", 0.5, 0.0, 0.4917], ["Ga", 0.6667, 0.3333, 0.4917], ["Ga", 0.8333, 0.6667, 0.4917], ["Ga", 0.8333, 0.1667, 0.4917], ["N", 0.1667, 0.6667, 0.4779], ["N", 0.3333, 1.0, 0.4779], ["N", 0.1667, 0.1667, 0.4779], ["N", 0.3333, 0.5, 0.4779], ["N", 0.5, 0.8333, 0.4779], ["N", 0.5, 0.3333, 0.4779], ["N", 0.6667, 0.6667, 0.4779], ["N", 0.8333, 1.0, 0.4779], ["N", 0.6667, 0.1667, 0.4779], ["N", 0.8333, 0.5, 0.4779], ["N", 0.0, 0.8333, 0.4779], ["N", 1.0, 0.3333, 0.4779], ["Ga", 0.1667, 0.6667, 0.4359], ["Ga", 0.3333, 1.0, 0.4359], ["Ga", 0.1667, 0.1667, 0.4359], ["Ga", 0.3333, 0.5, 0.4359], ["Ga", 0.5, 0.8333, 0.4359], ["Ga", 0.5, 0.3333, 0.4359], ["Ga", 0.6667, 0.6667, 0.4359], ["Ga", 0.8333, 1.0, 0.4359], ["Ga", 0.6667, 0.1667, 0.4359], ["Ga", 0.8333, 0.5, 0.4359], ["Ga", 0.0, 0.8333, 0.4359], ["Ga", 1.0, 0.3333, 0.4359], ["N", 0.0, 0.5, 0.4221], ["N", 0.1667, 0.8333, 0.4221], ["N", 0.0, 0.0, 0.4221], ["N", 0.1667, 0.3333, 0.4221], ["N", 0.3333, 0.6667, 0.4221], ["N", 0.3333, 0.1667, 0.4221], ["N", 0.5, 0.5, 0.4221], ["N", 0.6667, 0.8333, 0.4221], ["N", 0.5, 0.0, 0.4221], ["N", 0.6667, 0.3333, 0.4221], ["N", 0.8333, 0.6667, 0.4221], ["N", 0.8333, 0.1667, 0.4221], ["Ga", 0.0, 0.5, 0.38], ["Ga", 0.1667, 0.8333, 0.38], ["Ga", 0.0, 0.0, 0.38], ["Ga", 0.1667, 0.3333, 0.38], ["Ga", 0.3333, 0.6667, 0.38], ["Ga", 0.3333, 0.1667, 0.38], ["Ga", 0.5, 0.5, 0.38], ["Ga", 0.6667, 0.8333, 0.38], ["Ga", 0.5, 0.0, 0.38], ["Ga", 0.6667, 0.3333, 0.38], ["Ga", 0.8333, 0.6667, 0.38], ["Ga", 0.8333, 0.1667, 0.38], ["N", 0.1667, 0.6667, 0.3662], ["N", 0.3333, 1.0, 0.3662], ["N", 0.1667, 0.1667, 0.3662], ["N", 0.3333, 0.5, 0.3662], ["N", 0.5, 0.8333, 0.3662], ["N", 0.5, 0.3333, 0.3662], ["N", 0.6667, 0.6667, 0.3662], ["N", 0.8333, 1.0, 0.3662], ["N", 0.6667, 0.1667, 0.3662], ["N", 0.8333, 0.5, 0.3662], ["N", 0.0, 0.8333, 0.3662], ["N", 1.0, 0.3333, 0.3662], ["H", 0.3333, 1.0, 0.3443], ["H", 0.1667, 0.1667, 0.3443], ["H", 0.3333, 0.5, 0.3443], ["H", 0.5, 0.8333, 0.3443], ["H", 0.6667, 0.6667, 0.3443], ["H", 0.6667, 0.1667, 0.3443], ["H", 0.8333, 0.5, 0.3443], ["H", 0.0, 0.8333, 0.3443], ["H", 1.0, 0.3333, 0.3443], ["Ga", 0.0062, 0.5055, 0.9999], ["Ga", 0.1686, 0.8373, 0.0001], ["Ga", 0.0022, 0.007, 0.0004], ["Ga", 0.1703, 0.3367, 0.0005], ["Ga", 0.3386, 0.6735, 0.0008], ["Ga", 0.3383, 0.1719, 0.0021], ["Ga", 0.5079, 0.506, 0.9997], ["Ga", 0.6733, 0.8392, 0.9992], ["Ga", 0.5008, 0.0068, 0.0], ["Ga", 0.6685, 0.3378, 0.9998], ["Ga", 0.8354, 0.6673, 0.9987], ["Ga", 0.8421, 0.1757, 0.999], ["N", 0.1714, 0.6722, 0.0142], ["N", 0.3348, 0.003, 0.0148], ["N", 0.1701, 0.1702, 0.0143], ["N", 0.3395, 0.5047, 0.0131], ["N", 0.5063, 0.8411, 0.0133], ["N", 0.5047, 0.3393, 0.0142], ["N", 0.6715, 0.6718, 0.0136], ["N", 0.8369, 0.0075, 0.0136], ["N", 0.672, 0.1723, 0.0127], ["N", 0.8357, 0.5026, 0.0134], ["N", 0.9989, 0.8363, 0.013], ["N", 0.0064, 0.3398, 0.0145], ["Ga", 0.1671, 0.6672, 0.0558], ["Ga", 0.3334, 0.9997, 0.0562], ["Ga", 0.1668, 0.1669, 0.0561], ["Ga", 0.3343, 0.5005, 0.0555], ["Ga", 0.5013, 0.8346, 0.0555], ["Ga", 0.5011, 0.3345, 0.0561], ["Ga", 0.6676, 0.6675, 0.0555], ["Ga", 0.8337, 0.0011, 0.0556], ["Ga", 0.6678, 0.1675, 0.0552], ["Ga", 0.8338, 0.5005, 0.0554], ["Ga", 0.9995, 0.8334, 0.0553], ["Ga", 0.0007, 0.3342, 0.0559], ["N", 0.0, 0.5, 0.0696], ["N", 0.1667, 0.8333, 0.0696], ["N", 0.0, 0.0, 0.0696], ["N", 0.1667, 0.3333, 0.0696], ["N", 0.3333, 0.6667, 0.0696], ["N", 0.3333, 0.1667, 0.0696], ["N", 0.5, 0.5, 0.0696], ["N", 0.6667, 0.8333, 0.0696], ["N", 0.5, 0.0, 0.0696], ["N", 0.6667, 0.3333, 0.0696], ["N", 0.8333, 0.6667, 0.0696], ["N", 0.8333, 0.1667, 0.0696], ["Ga", 0.0, 0.5, 0.1117], ["Ga", 0.1667, 0.8333, 0.1117], ["Ga", 0.0, 0.0, 0.1117], ["Ga", 0.1667, 0.3333, 0.1117], ["Ga", 0.3333, 0.6667, 0.1117], ["Ga", 0.3333, 0.1667, 0.1117], ["Ga", 0.5, 0.5, 0.1117], ["Ga", 0.6667, 0.8333, 0.1117], ["Ga", 0.5, 0.0, 0.1117], ["Ga", 0.6667, 0.3333, 0.1117], ["Ga", 0.8333, 0.6667, 0.1117], ["Ga", 0.8333, 0.1667, 0.1117], ["N", 0.1667, 0.6667, 0.1255], ["N", 0.3333, 1.0, 0.1255], ["N", 0.1667, 0.1667, 0.1255], ["N", 0.3333, 0.5, 0.1255], ["N", 0.5, 0.8333, 0.1255], ["N", 0.5, 0.3333, 0.1255], ["N", 0.6667, 0.6667, 0.1255], ["N", 0.8333, 1.0, 0.1255], ["N", 0.6667, 0.1667, 0.1255], ["N", 0.8333, 0.5, 0.1255], ["N", 0.0, 0.8333, 0.1255], ["N", 1.0, 0.3333, 0.1255], ["Ga", 0.1667, 0.6667, 0.1676], ["Ga", 0.3333, 1.0, 0.1676], ["Ga", 0.1667, 0.1667, 0.1676], ["Ga", 0.3333, 0.5, 0.1676], ["Ga", 0.5, 0.8333, 0.1676], ["Ga", 0.5, 0.3333, 0.1676], ["Ga", 0.6667, 0.6667, 0.1676], ["Ga", 0.8333, 1.0, 0.1676], ["Ga", 0.6667, 0.1667, 0.1676], ["Ga", 0.8333, 0.5, 0.1676], ["Ga", 0.0, 0.8333, 0.1676], ["Ga", 1.0, 0.3333, 0.1676], ["N", 0.0, 0.5, 0.1813], ["N", 0.1667, 0.8333, 0.1813], ["N", 0.0, 0.0, 0.1813], ["N", 0.1667, 0.3333, 0.1813], ["N", 0.3333, 0.6667, 0.1813], ["N", 0.3333, 0.1667, 0.1813], ["N", 0.5, 0.5, 0.1813], ["N", 0.6667, 0.8333, 0.1813], ["N", 0.5, 0.0, 0.1813], ["N", 0.6667, 0.3333, 0.1813], ["N", 0.8333, 0.6667, 0.1813], ["N", 0.8333, 0.1667, 0.1813], ["Ga", 0.0, 0.5, 0.2234], ["Ga", 0.1667, 0.8333, 0.2234], ["Ga", 0.0, 0.0, 0.2234], ["Ga", 0.1667, 0.3333, 0.2234], ["Ga", 0.3333, 0.6667, 0.2234], ["Ga", 0.3333, 0.1667, 0.2234], ["Ga", 0.5, 0.5, 0.2234], ["Ga", 0.6667, 0.8333, 0.2234], ["Ga", 0.5, 0.0, 0.2234], ["Ga", 0.6667, 0.3333, 0.2234], ["Ga", 0.8333, 0.6667, 0.2234], ["Ga", 0.8333, 0.1667, 0.2234], ["N", 0.1667, 0.6667, 0.2372], ["N", 0.3333, 1.0, 0.2372], ["N", 0.1667, 0.1667, 0.2372], ["N", 0.3333, 0.5, 0.2372], ["N", 0.5, 0.8333, 0.2372], ["N", 0.5, 0.3333, 0.2372], ["N", 0.6667, 0.6667, 0.2372], ["N", 0.8333, 1.0, 0.2372], ["N", 0.6667, 0.1667, 0.2372], ["N", 0.8333, 0.5, 0.2372], ["N", 0.0, 0.8333, 0.2372], ["N", 1.0, 0.3333, 0.2372], ["H", 0.3333, 1.0, 0.2591], ["H", 0.1667, 0.1667, 0.2591], ["H", 0.3333, 0.5, 0.2591], ["H", 0.5, 0.8333, 0.2591], ["H", 0.6667, 0.6667, 0.2591], ["H", 0.6667, 0.1667, 0.2591], ["H", 0.8333, 0.5, 0.2591], ["H", 0.0, 0.8333, 0.2591], ["H", 1.0, 0.3333, 0.2591], ["Zn", 0.1747, 0.4947, 0.6623], ["O", 0.6831, 0.8468, 0.9597], ["Ta", 0.8641, 0.4633, 0.8717], ["O", 0.5486, 0.8388, 0.8009], ["Ta", 0.8536, 0.833, 0.6668], ["O", 0.2108, 0.7478, 0.7509], ["O", 0.893, 0.9197, 0.7908], ["Ta", 0.6726, 0.8309, 0.7187], ["O", 0.6575, 0.3397, 0.9588], ["O", 0.7952, 0.2494, 0.8693], ["O", 0.6814, 0.9844, 0.7408], ["O", 0.6699, 0.6889, 0.6874], ["Zn", 0.3262, 0.3214, 0.8919], ["Zn", 0.3445, 0.5114, 0.9465], ["Zn", 0.5217, 0.6731, 0.6591], ["Zn", 0.3883, 0.9851, 0.8339], ["Zn", 0.5127, 0.6977, 0.8335], ["O", 0.2241, 0.8876, 0.8637], ["Ta", 0.9593, 0.1026, 0.7808], ["O", 0.8055, 0.4622, 0.9107], ["O", 0.4852, 0.9663, 0.6412], ["O", 0.8535, 0.096, 0.9121], ["Zn", 0.585, 0.0804, 0.721], ["O", 0.9874, 0.9656, 0.6407], ["O", 0.3486, 0.6813, 0.9608], ["O", 0.8911, 0.6488, 0.8644], ["O", 0.351, 0.9808, 0.6879], ["Zn", 0.7402, 0.5768, 0.8239], ["O", 0.1603, 0.8397, 0.9609], ["O", 0.6849, 0.8386, 0.6408], ["O", 0.8049, 0.6499, 0.9586], ["O", 0.7351, 0.4111, 0.8387], ["Ta", 0.3563, 0.8314, 0.6708], ["O", 0.3519, 0.1658, 0.9628], ["Zn", 0.3656, 0.8389, 0.8841], ["O", 0.1794, 0.135, 0.6892], ["O", 0.046, 0.5099, 0.8638], ["O", 0.8077, 0.1311, 0.7878], ["Ta", 0.4534, 0.5401, 0.7675], ["O", 0.832, 0.4891, 0.6891], ["Ta", 0.8391, 0.4389, 0.7273], ["O", 0.0075, 0.0257, 0.96], ["O", 0.5375, 0.8958, 0.9063], ["Ta", 0.1596, 0.0106, 0.883], ["O", 0.8115, 0.819, 0.7377], ["O", 0.5194, 0.5087, 0.9588], ["O", 0.9969, 0.8236, 0.6871], ["O", 0.0081, 0.5197, 0.9609], ["O", 0.3527, 0.4995, 0.9061], ["O", 0.3461, 0.6669, 0.6431], ["Zn", 0.4659, 0.2585, 0.7303], ["Zn", 0.2042, 0.6022, 0.7301], ["O", 0.6557, 0.3339, 0.6426], ["Zn", 0.2504, 0.3643, 0.8228], ["O", 0.4956, 0.0181, 0.9601], ["O", 0.4511, 0.3871, 0.7547], ["O", 0.6812, 0.6882, 0.8441], ["Ta", 0.6058, 0.9997, 0.7815], ["Ta", 0.2243, 0.5311, 0.8822], ["O", 0.6635, 0.2865, 0.7362], ["O", 0.1084, 0.219, 0.8021], ["O", 0.5087, 0.8292, 0.69], ["O", 0.5593, 0.1085, 0.805], ["Ta", 0.8651, 0.7428, 0.7715], ["Ta", 0.6613, 0.5114, 0.9329], ["Zn", 0.0162, 0.6576, 0.6691], ["O", 0.2686, 0.4943, 0.753], ["O", 0.8378, 0.1774, 0.6413], ["Ta", 0.2539, 0.919, 0.7635], ["O", 0.8865, 0.2195, 0.9603], ["Zn", 0.8154, 0.3217, 0.6602], ["O", 0.0053, 0.4931, 0.6452], ["Ta", 0.483, 0.1589, 0.9343], ["Ta", 0.3048, 0.3046, 0.6709], ["O", 0.5244, 0.6888, 0.7397], ["Zn", 0.5198, 0.8524, 0.9461], ["Zn", 0.112, 0.0324, 0.7258], ["O", 0.4103, 0.5234, 0.8076], ["O", 0.4616, 0.9849, 0.755], ["Zn", 0.5039, 0.1665, 0.6652], ["O", 0.1926, 0.3349, 0.6415], ["O", 0.3295, 0.1636, 0.643], ["O", 0.0628, 0.8834, 0.7556], ["O", 0.1808, 0.3347, 0.9607], ["O", 0.8693, 0.5916, 0.7485], ["O", 0.6351, 0.1632, 0.9147], ["O", 0.5077, 0.3349, 0.9147], ["Zn", 0.1648, 0.6817, 0.9443], ["O", 0.3021, 0.0869, 0.741], ["O", 0.2468, 0.4114, 0.6939], ["Zn", 0.6524, 0.4889, 0.6665], ["O", 0.1815, 0.8194, 0.6444], ["O", 0.7002, 0.6501, 0.9052], ["O", 0.9323, 0.6991, 0.8052], ["O", 0.5406, 0.0231, 0.8594], ["O", 0.4812, 0.4829, 0.6452], ["O", 0.9961, 0.4161, 0.7285], ["Zn", 0.6973, 0.0178, 0.6621], ["Zn", 0.1361, 0.336, 0.7298], ["O", 0.6596, 0.1531, 0.6846], ["O", 0.7504, 0.9185, 0.8724], ["Zn", 0.0701, 0.7984, 0.8345], ["O", 0.2273, 0.6767, 0.9068], ["O", 0.9616, 0.8779, 0.9068], ["O", 0.8116, 0.9587, 0.6888], ["O", 0.671, 0.6284, 0.7806], ["O", 0.1462, 0.1537, 0.911], ["O", 0.2495, 0.9162, 0.8042], ["O", 0.3609, 0.6788, 0.8581], ["Ta", 0.6934, 0.0557, 0.8894], ["O", 0.0698, 0.3697, 0.9109], ["Zn", 0.6622, 0.2104, 0.8377], ["Zn", 0.8451, 0.8518, 0.942], ["Zn", 0.1704, 0.0092, 0.9477], ["O", 0.0316, 0.1458, 0.7428], ["O", 0.4762, 0.3264, 0.6897], ["Zn", 0.1788, 0.9814, 0.6653], ["Zn", 0.8476, 0.3643, 0.9432], ["Ta", 0.0266, 0.2157, 0.9325], ["O", 0.8174, 0.6629, 0.6436], ["Ta", 0.8204, 0.7953, 0.8744], ["O", 0.3165, 0.0364, 0.9123], ["O", 0.0043, 0.9229, 0.8543], ["O", 0.1988, 0.6641, 0.6894], ["O", 0.2209, 0.3817, 0.8605], ["O", 0.2809, 0.1655, 0.8631]]}, "structure_after_r2scan": {"lattice_angstrom": [[9.567, 5.524, 0.0], [-9.567, 5.524, 0.0], [0.0, 0.0, 46.497]], "sites_fractional": [["Ga", 0.0012, 0.4959, 0.6047], ["Ga", 0.1675, 0.8275, 0.6043], ["Ga", 0.9982, 0.9947, 0.6021], ["Ga", 0.1673, 0.3282, 0.6026], ["Ga", 0.3355, 0.6638, 0.6026], ["Ga", 0.3321, 0.1622, 0.6033], ["Ga", 0.4956, 0.4932, 0.6044], ["Ga", 0.6693, 0.8321, 0.6017], ["Ga", 0.4987, 0.9935, 0.6024], ["Ga", 0.6633, 0.3291, 0.6033], ["Ga", 0.8303, 0.6613, 0.6034], ["Ga", 0.8352, 0.1655, 0.603], ["N", 0.1671, 0.6621, 0.5901], ["N", 0.3317, 0.9956, 0.5899], ["N", 0.1655, 0.161, 0.5894], ["N", 0.3335, 0.4969, 0.5894], ["N", 0.5009, 0.8291, 0.5887], ["N", 0.4974, 0.3298, 0.5897], ["N", 0.6633, 0.6601, 0.5898], ["N", 0.8349, 0.9992, 0.5887], ["N", 0.6646, 0.163, 0.5897], ["N", 0.8339, 0.4959, 0.5905], ["N", 0.0001, 0.8265, 0.5899], ["N", 0.0026, 0.3324, 0.5896], ["Ga", 0.1664, 0.666, 0.5479], ["Ga", 0.3329, 0.9994, 0.5478], ["Ga", 0.1666, 0.1661, 0.5475], ["Ga", 0.3338, 0.4999, 0.5476], ["Ga", 0.5001, 0.8328, 0.5472], ["Ga", 0.4997, 0.3333, 0.5477], ["Ga", 0.6658, 0.6653, 0.5477], ["Ga", 0.8337, 0.0004, 0.5472], ["Ga", 0.6664, 0.1663, 0.5478], ["Ga", 0.8338, 0.4996, 0.5481], ["Ga", 0.0002, 0.8321, 0.5478], ["Ga", 0.0005, 0.3337, 0.5478], ["N", 0.0, 0.5, 0.5338], ["N", 0.1667, 0.8333, 0.5338], ["N", 0.0, 0.0, 0.5338], ["N", 0.1667, 0.3333, 0.5338], ["N", 0.3333, 0.6667, 0.5338], ["N", 0.3333, 0.1667, 0.5338], ["N", 0.5, 0.5, 0.5338], ["N", 0.6667, 0.8333, 0.5338], ["N", 0.5, 0.0, 0.5338], ["N", 0.6667, 0.3333, 0.5338], ["N", 0.8333, 0.6667, 0.5338], ["N", 0.8333, 0.1667, 0.5338], ["Ga", 0.0, 0.5, 0.4917], ["Ga", 0.1667, 0.8333, 0.4917], ["Ga", 0.0, 0.0, 0.4917], ["Ga", 0.1667, 0.3333, 0.4917], ["Ga", 0.3333, 0.6667, 0.4917], ["Ga", 0.3333, 0.1667, 0.4917], ["Ga", 0.5, 0.5, 0.4917], ["Ga", 0.6667, 0.8333, 0.4917], ["Ga", 0.5, 0.0, 0.4917], ["Ga", 0.6667, 0.3333, 0.4917], ["Ga", 0.8333, 0.6667, 0.4917], ["Ga", 0.8333, 0.1667, 0.4917], ["N", 0.1667, 0.6667, 0.4779], ["N", 0.3333, 1.0, 0.4779], ["N", 0.1667, 0.1667, 0.4779], ["N", 0.3333, 0.5, 0.4779], ["N", 0.5, 0.8333, 0.4779], ["N", 0.5, 0.3333, 0.4779], ["N", 0.6667, 0.6667, 0.4779], ["N", 0.8333, 1.0, 0.4779], ["N", 0.6667, 0.1667, 0.4779], ["N", 0.8333, 0.5, 0.4779], ["N", 0.0, 0.8333, 0.4779], ["N", 1.0, 0.3333, 0.4779], ["Ga", 0.1667, 0.6667, 0.4359], ["Ga", 0.3333, 1.0, 0.4359], ["Ga", 0.1667, 0.1667, 0.4359], ["Ga", 0.3333, 0.5, 0.4359], ["Ga", 0.5, 0.8333, 0.4359], ["Ga", 0.5, 0.3333, 0.4359], ["Ga", 0.6667, 0.6667, 0.4359], ["Ga", 0.8333, 1.0, 0.4359], ["Ga", 0.6667, 0.1667, 0.4359], ["Ga", 0.8333, 0.5, 0.4359], ["Ga", 0.0, 0.8333, 0.4359], ["Ga", 1.0, 0.3333, 0.4359], ["N", 0.0, 0.5, 0.4221], ["N", 0.1667, 0.8333, 0.4221], ["N", 0.0, 0.0, 0.4221], ["N", 0.1667, 0.3333, 0.4221], ["N", 0.3333, 0.6667, 0.4221], ["N", 0.3333, 0.1667, 0.4221], ["N", 0.5, 0.5, 0.4221], ["N", 0.6667, 0.8333, 0.4221], ["N", 0.5, 0.0, 0.4221], ["N", 0.6667, 0.3333, 0.4221], ["N", 0.8333, 0.6667, 0.4221], ["N", 0.8333, 0.1667, 0.4221], ["Ga", 0.0, 0.5, 0.38], ["Ga", 0.1667, 0.8333, 0.38], ["Ga", 0.0, 0.0, 0.38], ["Ga", 0.1667, 0.3333, 0.38], ["Ga", 0.3333, 0.6667, 0.38], ["Ga", 0.3333, 0.1667, 0.38], ["Ga", 0.5, 0.5, 0.38], ["Ga", 0.6667, 0.8333, 0.38], ["Ga", 0.5, 0.0, 0.38], ["Ga", 0.6667, 0.3333, 0.38], ["Ga", 0.8333, 0.6667, 0.38], ["Ga", 0.8333, 0.1667, 0.38], ["N", 0.1667, 0.6667, 0.3662], ["N", 0.3333, 1.0, 0.3662], ["N", 0.1667, 0.1667, 0.3662], ["N", 0.3333, 0.5, 0.3662], ["N", 0.5, 0.8333, 0.3662], ["N", 0.5, 0.3333, 0.3662], ["N", 0.6667, 0.6667, 0.3662], ["N", 0.8333, 1.0, 0.3662], ["N", 0.6667, 0.1667, 0.3662], ["N", 0.8333, 0.5, 0.3662], ["N", 0.0, 0.8333, 0.3662], ["N", 1.0, 0.3333, 0.3662], ["H", 0.3333, 1.0, 0.3443], ["H", 0.1667, 0.1667, 0.3443], ["H", 0.3333, 0.5, 0.3443], ["H", 0.5, 0.8333, 0.3443], ["H", 0.6667, 0.6667, 0.3443], ["H", 0.6667, 0.1667, 0.3443], ["H", 0.8333, 0.5, 0.3443], ["H", 0.0, 0.8333, 0.3443], ["H", 1.0, 0.3333, 0.3443], ["Ga", 0.0017, 0.5039, 0.9998], ["Ga", 0.1657, 0.837, 0.0002], ["Ga", 0.999, 0.0062, 0.0005], ["Ga", 0.1668, 0.3358, 0.0006], ["Ga", 0.3351, 0.6727, 0.0009], ["Ga", 0.3351, 0.1709, 0.0022], ["Ga", 0.5042, 0.5054, 0.9999], ["Ga", 0.6696, 0.8386, 0.9994], ["Ga", 0.4979, 0.0064, 0.0001], ["Ga", 0.6654, 0.3378, 0.9998], ["Ga", 0.832, 0.6669, 0.999], ["Ga", 0.8388, 0.1748, 0.9995], ["N", 0.1677, 0.6711, 0.014], ["N", 0.3321, 0.0025, 0.0149], ["N", 0.1674, 0.1697, 0.0143], ["N", 0.3362, 0.504, 0.0132], ["N", 0.503, 0.8406, 0.0134], ["N", 0.5016, 0.3388, 0.0143], ["N", 0.6683, 0.6713, 0.0137], ["N", 0.8337, 0.0065, 0.0138], ["N", 0.6691, 0.1722, 0.0128], ["N", 0.8326, 0.5023, 0.0135], ["N", 0.9962, 0.8359, 0.0131], ["N", 0.0036, 0.3393, 0.0146], ["Ga", 0.1665, 0.6671, 0.0558], ["Ga", 0.3331, 0.9997, 0.0562], ["Ga", 0.1665, 0.1669, 0.0561], ["Ga", 0.3338, 0.5003, 0.0555], ["Ga", 0.5008, 0.8346, 0.0555], ["Ga", 0.5007, 0.3345, 0.056], ["Ga", 0.6672, 0.6674, 0.0555], ["Ga", 0.8332, 0.001, 0.0556], ["Ga", 0.6673, 0.1675, 0.0553], ["Ga", 0.8333, 0.5005, 0.0555], ["Ga", 0.9991, 0.8333, 0.0554], ["Ga", 0.0005, 0.3342, 0.0559], ["N", 0.0, 0.5, 0.0696], ["N", 0.1667, 0.8333, 0.0696], ["N", 0.0, 0.0, 0.0696], ["N", 0.1667, 0.3333, 0.0696], ["N", 0.3333, 0.6667, 0.0696], ["N", 0.3333, 0.1667, 0.0696], ["N", 0.5, 0.5, 0.0696], ["N", 0.6667, 0.8333, 0.0696], ["N", 0.5, 0.0, 0.0696], ["N", 0.6667, 0.3333, 0.0696], ["N", 0.8333, 0.6667, 0.0696], ["N", 0.8333, 0.1667, 0.0696], ["Ga", 0.0, 0.5, 0.1117], ["Ga", 0.1667, 0.8333, 0.1117], ["Ga", 0.0, 0.0, 0.1117], ["Ga", 0.1667, 0.3333, 0.1117], ["Ga", 0.3333, 0.6667, 0.1117], ["Ga", 0.3333, 0.1667, 0.1117], ["Ga", 0.5, 0.5, 0.1117], ["Ga", 0.6667, 0.8333, 0.1117], ["Ga", 0.5, 0.0, 0.1117], ["Ga", 0.6667, 0.3333, 0.1117], ["Ga", 0.8333, 0.6667, 0.1117], ["Ga", 0.8333, 0.1667, 0.1117], ["N", 0.1667, 0.6667, 0.1255], ["N", 0.3333, 1.0, 0.1255], ["N", 0.1667, 0.1667, 0.1255], ["N", 0.3333, 0.5, 0.1255], ["N", 0.5, 0.8333, 0.1255], ["N", 0.5, 0.3333, 0.1255], ["N", 0.6667, 0.6667, 0.1255], ["N", 0.8333, 1.0, 0.1255], ["N", 0.6667, 0.1667, 0.1255], ["N", 0.8333, 0.5, 0.1255], ["N", 0.0, 0.8333, 0.1255], ["N", 1.0, 0.3333, 0.1255], ["Ga", 0.1667, 0.6667, 0.1676], ["Ga", 0.3333, 1.0, 0.1676], ["Ga", 0.1667, 0.1667, 0.1676], ["Ga", 0.3333, 0.5, 0.1676], ["Ga", 0.5, 0.8333, 0.1676], ["Ga", 0.5, 0.3333, 0.1676], ["Ga", 0.6667, 0.6667, 0.1676], ["Ga", 0.8333, 1.0, 0.1676], ["Ga", 0.6667, 0.1667, 0.1676], ["Ga", 0.8333, 0.5, 0.1676], ["Ga", 0.0, 0.8333, 0.1676], ["Ga", 1.0, 0.3333, 0.1676], ["N", 0.0, 0.5, 0.1813], ["N", 0.1667, 0.8333, 0.1813], ["N", 0.0, 0.0, 0.1813], ["N", 0.1667, 0.3333, 0.1813], ["N", 0.3333, 0.6667, 0.1813], ["N", 0.3333, 0.1667, 0.1813], ["N", 0.5, 0.5, 0.1813], ["N", 0.6667, 0.8333, 0.1813], ["N", 0.5, 0.0, 0.1813], ["N", 0.6667, 0.3333, 0.1813], ["N", 0.8333, 0.6667, 0.1813], ["N", 0.8333, 0.1667, 0.1813], ["Ga", 0.0, 0.5, 0.2234], ["Ga", 0.1667, 0.8333, 0.2234], ["Ga", 0.0, 0.0, 0.2234], ["Ga", 0.1667, 0.3333, 0.2234], ["Ga", 0.3333, 0.6667, 0.2234], ["Ga", 0.3333, 0.1667, 0.2234], ["Ga", 0.5, 0.5, 0.2234], ["Ga", 0.6667, 0.8333, 0.2234], ["Ga", 0.5, 0.0, 0.2234], ["Ga", 0.6667, 0.3333, 0.2234], ["Ga", 0.8333, 0.6667, 0.2234], ["Ga", 0.8333, 0.1667, 0.2234], ["N", 0.1667, 0.6667, 0.2372], ["N", 0.3333, 1.0, 0.2372], ["N", 0.1667, 0.1667, 0.2372], ["N", 0.3333, 0.5, 0.2372], ["N", 0.5, 0.8333, 0.2372], ["N", 0.5, 0.3333, 0.2372], ["N", 0.6667, 0.6667, 0.2372], ["N", 0.8333, 1.0, 0.2372], ["N", 0.6667, 0.1667, 0.2372], ["N", 0.8333, 0.5, 0.2372], ["N", 0.0, 0.8333, 0.2372], ["N", 1.0, 0.3333, 0.2372], ["H", 0.3333, 1.0, 0.2591], ["H", 0.1667, 0.1667, 0.2591], ["H", 0.3333, 0.5, 0.2591], ["H", 0.5, 0.8333, 0.2591], ["H", 0.6667, 0.6667, 0.2591], ["H", 0.6667, 0.1667, 0.2591], ["H", 0.8333, 0.5, 0.2591], ["H", 0.0, 0.8333, 0.2591], ["H", 1.0, 0.3333, 0.2591], ["Zn", 0.1741, 0.4907, 0.6622], ["O", 0.6755, 0.8461, 0.9599], ["Ta", 0.8531, 0.4637, 0.8717], ["O", 0.5452, 0.8384, 0.8023], ["Ta", 0.8529, 0.828, 0.667], ["O", 0.2098, 0.7399, 0.7524], ["O", 0.8899, 0.9129, 0.7905], ["Ta", 0.6706, 0.8241, 0.7193], ["O", 0.6508, 0.3404, 0.9591], ["O", 0.7847, 0.25, 0.8695], ["O", 0.6819, 0.9784, 0.7414], ["O", 0.6673, 0.6831, 0.6877], ["Zn", 0.3213, 0.3209, 0.8923], ["Zn", 0.3372, 0.5099, 0.9462], ["Zn", 0.5206, 0.6701, 0.6592], ["Zn", 0.3818, 0.9794, 0.8338], ["Zn", 0.5031, 0.6964, 0.8343], ["O", 0.2126, 0.8859, 0.8641], ["Ta", 0.9561, 0.0962, 0.7809], ["O", 0.7968, 0.4627, 0.9107], ["O", 0.4835, 0.965, 0.6417], ["O", 0.8454, 0.0966, 0.9122], ["Zn", 0.5884, 0.0774, 0.7218], ["O", 0.9855, 0.9624, 0.6412], ["O", 0.3421, 0.6795, 0.961], ["O", 0.886, 0.6515, 0.8654], ["O", 0.348, 0.9748, 0.6886], ["Zn", 0.7184, 0.5698, 0.8218], ["O", 0.1551, 0.8386, 0.961], ["O", 0.6827, 0.837, 0.6412], ["O", 0.7974, 0.6474, 0.9591], ["O", 0.7204, 0.4131, 0.8394], ["Ta", 0.3559, 0.828, 0.6711], ["O", 0.3454, 0.1636, 0.9628], ["Zn", 0.3521, 0.8379, 0.8846], ["O", 0.18, 0.1304, 0.6896], ["O", 0.035, 0.5091, 0.8642], ["O", 0.8063, 0.1268, 0.7884], ["Ta", 0.4502, 0.5342, 0.7684], ["O", 0.831, 0.4844, 0.6893], ["Ta", 0.8385, 0.4331, 0.7274], ["O", 0.0007, 0.0239, 0.9603], ["O", 0.5263, 0.898, 0.9064], ["Ta", 0.1485, 0.0113, 0.8826], ["O", 0.8079, 0.8086, 0.7379], ["O", 0.5121, 0.5076, 0.9591], ["O", 0.9943, 0.8151, 0.687], ["O", 0.9977, 0.5139, 0.9609], ["O", 0.3436, 0.4974, 0.9059], ["O", 0.3447, 0.6644, 0.6431], ["Zn", 0.4678, 0.2571, 0.7309], ["Zn", 0.2036, 0.598, 0.7304], ["O", 0.6534, 0.3296, 0.6431], ["Zn", 0.2432, 0.3589, 0.8229], ["O", 0.4881, 0.0174, 0.9604], ["O", 0.4517, 0.3817, 0.7565], ["O", 0.6714, 0.6854, 0.8447], ["Ta", 0.6047, 0.9976, 0.7822], ["Ta", 0.2139, 0.5289, 0.8821], ["O", 0.6637, 0.2816, 0.7371], ["O", 0.1027, 0.2089, 0.8031], ["O", 0.5067, 0.8241, 0.6906], ["O", 0.5571, 0.1069, 0.805], ["Ta", 0.8679, 0.7381, 0.7717], ["Ta", 0.655, 0.5114, 0.9335], ["Zn", 0.0169, 0.6529, 0.6697], ["O", 0.2668, 0.488, 0.7535], ["O", 0.8381, 0.1758, 0.6418], ["Ta", 0.2548, 0.9143, 0.7636], ["O", 0.8803, 0.2161, 0.9607], ["Zn", 0.8144, 0.3198, 0.6604], ["O", 0.0052, 0.4911, 0.6454], ["Ta", 0.4737, 0.1567, 0.9343], ["Ta", 0.3043, 0.3009, 0.6712], ["O", 0.5234, 0.6843, 0.741], ["Zn", 0.5113, 0.8511, 0.946], ["Zn", 0.1179, 0.0352, 0.7269], ["O", 0.4066, 0.5196, 0.8084], ["O", 0.4612, 0.9789, 0.7549], ["Zn", 0.5027, 0.1595, 0.6651], ["O", 0.1919, 0.3321, 0.6417], ["O", 0.3293, 0.16, 0.6434], ["O", 0.0628, 0.8781, 0.7555], ["O", 0.1735, 0.3333, 0.9608], ["O", 0.8687, 0.5849, 0.7489], ["O", 0.6357, 0.1673, 0.9164], ["O", 0.4992, 0.3327, 0.9151], ["Zn", 0.154, 0.6773, 0.9445], ["O", 0.3049, 0.0862, 0.7421], ["O", 0.2441, 0.4053, 0.6942], ["Zn", 0.65, 0.4853, 0.6668], ["O", 0.1797, 0.8163, 0.6446], ["O", 0.692, 0.6501, 0.9057], ["O", 0.93, 0.6947, 0.8058], ["O", 0.5302, 0.0293, 0.8602], ["O", 0.4799, 0.4799, 0.6453], ["O", 0.9955, 0.4109, 0.7287], ["Zn", 0.7003, 0.0154, 0.6628], ["Zn", 0.1314, 0.3318, 0.7298], ["O", 0.6585, 0.1482, 0.6851], ["O", 0.7375, 0.9158, 0.8734], ["Zn", 0.0534, 0.7837, 0.8373], ["O", 0.2179, 0.6739, 0.9071], ["O", 0.9527, 0.8772, 0.9071], ["O", 0.8106, 0.9524, 0.6895], ["O", 0.6709, 0.6226, 0.782], ["O", 0.139, 0.1513, 0.9115], ["O", 0.2509, 0.9141, 0.8037], ["O", 0.351, 0.6793, 0.8584], ["Ta", 0.6837, 0.0578, 0.8898], ["O", 0.0615, 0.3682, 0.9112], ["Zn", 0.6525, 0.2136, 0.8378], ["Zn", 0.8363, 0.8542, 0.9414], ["Zn", 0.1616, 0.0057, 0.9469], ["O", 0.0316, 0.1423, 0.7431], ["O", 0.4753, 0.3262, 0.6904], ["Zn", 0.1763, 0.9764, 0.6656], ["Zn", 0.8371, 0.3577, 0.9424], ["Ta", 0.0186, 0.214, 0.9328], ["O", 0.8115, 0.6583, 0.6435], ["Ta", 0.8088, 0.7938, 0.8745], ["O", 0.3091, 0.0349, 0.912], ["O", 0.9932, 0.924, 0.8548], ["O", 0.1981, 0.6597, 0.6897], ["O", 0.2083, 0.3812, 0.8601], ["O", 0.271, 0.1677, 0.8632]]}, "definitions": "The barrier for holes is the channel's valence edge less the insulator's, and that for electrons is the insulator's conduction edge less the channel's. By our own rule, the glass's valence edge passes over one filled level for every 20 anions, which in oxides usually puts it 0.2 to 0.7 eV under the highest, and with nitrogen can put it further. Its conduction edge passes over up to as many empty levels that are spread over fewer than ten atoms.", "run_times": ["r²SCAN and HSE06 on the channel's crystal (4 atoms): 11 s on 16 vCPUs (Intel Xeon).", "melt, quench and vibrations of the glass with PET-MAD, 6 runs (117 atoms): 2,397 to 2,559 s each on 4 vCPUs (AMD EPYC).", "r²SCAN relaxation of the glass in the DFT code, 6 runs (117 atoms): 251 to 1,018 s each on 16 vCPUs (AMD EPYC, Intel Xeon).", "levels of the glass in the DFT code, once with HSE06 and twice with dielectric-dependent PBE0, 6 runs (117 atoms): 317 to 947 s each on 16 vCPUs (AMD EPYC, Intel Xeon).", "melt and quench of the insulator on the channel with PET-MAD, 10 runs (294 atoms): 1,583 to 2,956 s each on 16 vCPUs (AMD EPYC).", "r²SCAN relaxation of the stack in the DFT code, 10 runs (384 atoms): 412 to 1,268 s each on 16 vCPUs (AMD EPYC, Intel Xeon)."]}